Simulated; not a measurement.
{"formula": "BaZnP2O7", "space_group": "P-1", "property": "point defect", "of": {"defect": "Zn on Ba's site"}, "method": {"name": "HSE06 supercell at one k-point, with the atoms held where r²SCAN left them after a search in PBEsol, and corrected for its size", "program": "VASP 6.6.1, with our DFT code for the band gap and the permittivities, and pydefect 0.10.1 for the correction", "known_error": "This sort of defect wasn't checked systematically, but donors' levels deeper than 0.1 eV were 0.3 eV from measured ones on average, and anion vacancies' 0.5 eV; it binds localised holes less deeply than our study in r²SCAN, by up to 2 eV in the widest gaps."}, "notes": ["Charges from +4 to −2 were calculated, in a supercell of 88 atoms whose images lie 10.3 Å apart. There, at one mean-value k-point, away from Γ, VASP relaxed 24 defect structures with PBEsol, and then, with r²SCAN, the best at each charge that the defect held. A relaxation stops, often at its first step in the second functional, once it is predicted to gain under 4 meV more in the first or 8 meV in the second, and that gain is counted. One that runs out of steps may have up to 50 meV left. The size correction (after Kumagai and Oba) uses a static permittivity of 7.0 to 10.5 by axis.", "An electron that might trap itself beside it wasn't sought.", "The remaining notes are on the crystal's structure and ground state.", "The gap in r²SCAN is typically 20 to 30% too narrow, by our tests."], "caution": "Some of these results are doubtful; see the notes after them.", "values": {"stable_charges": null, "transition_levels": null}, "structure": {"cell": {"a": 5.311, "b": 7.357, "c": 7.595, "alpha": 102.57, "beta": 92.5, "gamma": 94.11}, "sites": [["Ba", "2i", 0.2018, 0.2765, 0.4317], ["Zn", "2i", 0.2007, 0.1119, 0.8946], ["P", "2i", 0.2972, 0.7689, 0.2855], ["P", "2i", 0.2949, 0.6887, 0.8998], ["O", "2i", 0.0677, 0.8857, 0.2974], ["O", "2i", 0.1112, 0.8447, 0.9061], ["O", "2i", 0.2153, 0.5218, 0.7534], ["O", "2i", 0.2702, 0.6275, 0.0901], ["O", "2i", 0.2951, 0.6521, 0.426], ["O", "2i", 0.4315, 0.2311, 0.1031], ["O", "2i", 0.4559, 0.1087, 0.7033]], "relaxed_in": "r²SCAN", "starting_structure": "a measured one from the Crystallography Open Database"}, "ground_state": {"method": "r²SCAN", "program": "our DFT code", "energy_above_hull_meV_per_atom": 0, "magnetic_order": "none"}, "notes_on_the_results": {"notes": ["VASP then ran HSE06 on five of the defect's structures and on the perfect cell, with the atoms held. Those are the states that were stable in r²SCAN or might become so, and the hybrid hasn't tested any other charge. The valence-band top is the perfect cell's highest level, moved by r²SCAN's step from its k-point to the true top, and the gap of 6.5 eV is HSE06's by our DFT code.", "Its levels in HSE06 aren't settled, since the study in r²SCAN, with self-interaction taken out, traps a hole on it, and the hybrid binds it less than that study does, and by under 0.6 eV if at all, on a structure from that study.", "Counting from the valence-band top, the study from r²SCAN's energies, in the same gap, has (+1/0) at 1.19 eV; (0/−1) at 4.70 eV; (−1/−2) at 5.32 eV. That study's energy at a charge of +1 isn't plain r²SCAN's, whose self-interaction tends to spread a carrier. The trapped hole's energy is taken from its orbital, as calculated in the same structure without that carrier.", "These further numbers aren't settled. By HSE06's own states, at +2, +1, 0, −1 and −2, the metastable (+1/0) lies 0.37 eV above the valence-band top, (+2/0) lies 0.57 eV above the valence-band top, (0/−1) lies 1.68 eV below the conduction-band bottom and (−1/−2) lies 1.21 eV below the conduction-band bottom."]}, "run_times": {"this_property": ["Our DFT code, r²SCAN single point (22 atoms, 36 k-points): 15 s on 4 vCPUs (AMD EPYC).", "Our DFT code, HSE06 single point with band energies (22 atoms, 24 k-points, bands at 1 k-point): 89 s on 16 vCPUs (AMD EPYC).", "Our DFT code, r²SCAN single point with band energies (22 atoms, 72 k-points, bands at 4 k-points): 10 s on 16 vCPUs (AMD EPYC).", "Our DFT code, r²SCAN DFPT Γ-point phonons, permittivity and Born charges with their ground state (22 atoms, 36 k-points, further k-points of its own for the field's response): 50 s on 16 vCPUs (AMD EPYC).", "pydefect, finite-size charge corrections, 38 runs: 2 to 5 s each on 4 vCPUs, summing to 1.7 min.", "Its runs, timed or not, include those on the perfect crystal, and the semilocal search for the defect's structures."]}}